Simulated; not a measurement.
{"formula": "LaCuO2", "space_group": "R-3m", "property": "the optical frequencies, with the atoms that move in each", "method": {"name": "lattice dynamics at Γ, starting from the crystal as relaxed in optB88-vdW", "program": "VASP 6.6.1", "run_in": "optB88-vdW", "as_run": ["VASP calculated the vibrations at Γ from displacements in optB88-vdW, for the relaxed crystal."], "in_general": "The harmonic frequencies at the zone centre of the primitive cell are calculated in the ground state's own method and magnetic order, for a metal or an insulator. They leave out the longitudinal shift, anharmonicity and the rest of the zone, so they can't show that a crystal is stable. Against 15 or more crystals' measurements, r²SCAN's and HSE06's highest frequency was typically 2 or 3% off, more if soft. Our DFT code gives the force constants, or VASP the forces on displaced atoms, from which our own scripts take them. The scripts impose the crystal's symmetry and the acoustic sum rule, and find the modes."}, "notes": ["VASP calculated the vibrations at Γ from displacements in optB88-vdW, for the relaxed crystal."], "values": {"lowest_optical_vibration_at_Γ_in_cm⁻¹": 111, "highest_vibration_at_Γ_without_the_longitudinal_shift_in_cm⁻¹": 628}, "structure": {"cell": {"a": 3.849, "c": 17.048}, "sites": [["La", "3a", 0, 0, 0], ["Cu", "3b", 0, 0, 0.5], ["O", "6c", 0, 0, 0.3936]], "relaxed_in": "optB88-vdW", "starting_structure": "a measured one from the Crystallography Open Database"}, "notes_on_the_results": {"notes": ["Optical vibrations at Γ in cm⁻¹, each with the element that has the largest share of its kinetic energy: 111 (×2, 69% Cu), 193 (43% Cu), 279 (×2, 86% O), 297 (×2, 100% O), 595 (70% O), 628 (100% O). In a polar crystal these are the transverse frequencies.", "Each element's frequency in cm⁻¹, if one of its atoms moved in every primitive cell, all in step, with the other atoms held, as a root mean square over sites and directions: La 112, Cu 221 and O 400. That leaves out the forces between an atom and its own copies, the nearest 3.8 Å away, so an atom that moved alone could be far faster. The root mean square of all the frequencies at Γ, with the three acoustic ones as zero, is 309 cm⁻¹."]}, "run_times": {"this_calculation": ["VASP, optB88-vdW forces in one displaced cell for Γ phonons, 6 runs (4 atoms, 196 k-points): 46 to 85 s each on 16 vCPUs, summing to 6.8 min."]}}